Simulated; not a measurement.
{"formula": "LaScAgZn", "space_group": "F-43m", "property": "relaxed structure and formation energy", "method": {"name": "r²SCAN", "program": "dft", "known_error": "On alloys and other crystals with few anions or none in our tests, it missed measured formation enthalpies by 0.05 eV per atom and volumes by 1.5% on average. Its competing phases and elements may have used any of our builds. Put on one zero, their energies agreed within 0.13 meV per atom in nine of ten, but about one magnetic run in fifty ended in another state."}, "notes": ["A learned potential took the relaxation's first steps, and DFT finished it. No distortion of lower symmetry was looked for, except any that an order of spins or orbitals brings, so the crystal may be unstable against one.", "The hull is built from a list of measured and predicted phases of these elements, in the same method. Most of those were relaxed by a learned potential and then loosely by DFT, which in a few left the potential's cell as it was.", "In our tests the cohesive energies of 22 transition metals missed by 0.4 eV per atom on average, and a compound carries its elements' errors in proportion.", "The states at the Fermi level are averaged over about 0.1 eV.", "Our list of phases has no other structure of this formula, so none was compared."], "values": {"formation_energy_eV_per_atom": -0.233, "energy_above_hull_meV_per_atom": 105, "cohesive_energy_eV_per_atom": 3.31, "band_gap_eV": 0.0, "states_at_fermi_level_per_eV_per_atom": 0.77, "unenhanced_sommerfeld_coefficient_mJ_per_K2_per_mol_of_atoms": 1.81, "density_g_per_cm3": 6.3, "volume_Å3_per_atom": 23.53, "magnetic_order": "none", "dimensions_of_bonding": 3, "is_polar": false, "nearest_neighbours_Å": {"La–Ag": 3.13, "La–Zn": 3.13, "Sc–Ag": 3.13}, "neighbours": {"La": "4 Ag at 3.13 Å, 4 Zn at 3.13 Å and 6 Sc at 3.61 Å", "Sc": "4 Ag at 3.13 Å, 4 Zn at 3.13 Å and 6 La at 3.61 Å", "Ag": "4 Sc at 3.13 Å and 4 La at 3.13 Å", "Zn": "4 La at 3.13 Å and 4 Sc at 3.13 Å"}, "shortest_distances_of_other_pairs_Å": {"Ag–Zn": 3.61}, "lowest_mixture_of_other_formulas": [{"formula": "ScZn", "space_group": "Pm-3m", "share_of_atoms": 0.5, "formation_energy_eV_per_atom": -0.407, "structure_is_from": "the Materials Project"}, {"formula": "LaAg", "space_group": "Pnma", "share_of_atoms": 0.5, "formation_energy_eV_per_atom": -0.268, "structure_is_by_analogy": true}], "energy_above_that_mixture_meV_per_atom": 105}, "structure": {"cell": {"a": 7.221}, "sites": [["La", "4a", 0, 0, 0], ["Sc", "4b", 0.5, 0.5, 0.5], ["Ag", "4c", 0.25, 0.25, 0.25], ["Zn", "4d", 0.75, 0.75, 0.75]], "relaxed_in": "r²SCAN", "before_relaxation": {"source": "a calculated one from the Alexandria database", "space_group": "F-43m", "cell": {"a": 7.243}, "sites": [["La", "4a", 0, 0, 0], ["Sc", "4b", 0.5, 0.5, 0.5], ["Ag", "4c", 0.25, 0.25, 0.25], ["Zn", "4d", 0.75, 0.75, 0.75]]}}, "notes_on_the_results": {"notes": ["The formation energy is relative to double hcp La, hcp Sc (ferromagnetic in r²SCAN, unlike the real metal; the moments lower that metal by about 40 meV per Sc atom), fcc Ag and hcp Zn.", "No lower state came from starting with parallel or opposed spins."]}, "run_times": {"relaxation_and_ground_state": ["The learned potential PET-MAD, first guess at the structure, which DFT may not use (4 atoms): 16 s on 4 vCPUs (Intel Xeon).", "r²SCAN single point, 14 runs: from 6 s (4 atoms, 8×8×8 k-mesh, light settings) to 50 s (8 atoms, 256 k-points, spin-polarised, light settings) on 4 vCPUs (Intel Xeon), summing to 5.2 min.", "r²SCAN relaxation, 2 runs (4 atoms, 4 steps): 10 s (432 k-points) and 42 s (13×13×13 k-mesh) on 4 vCPUs (Intel Xeon).", "r²SCAN single point with band energies (4 atoms, 8×8×8 k-mesh, bands at 96 k-points): 21 s on 4 vCPUs (Intel Xeon).", "Together these used 27 vCPU-minutes."]}}